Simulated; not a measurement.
{"material": "HfO2 with Y on 6.25% of the cation sites, Ce on 3.12% of the cation sites and compensating vacancies on 1.56% of the O sites, stress-free", "series": ["Fluorite oxides with 2 Y on cation sites, 1 Ce on cation sites and 1 anion vacancy, in a cell of 32 formula units, stress-free: the host changes", "HfO2 with 2 X on cation sites, 1 Ce on cation sites and 1 anion vacancy, in a cell of 32 formula units, stress-free: the element X changes", "HfO2 with 2 Y on cation sites, 1 X on cation sites and 1 anion vacancy, in a cell of 32 formula units, stress-free: the element X changes", "HfO2 with 2n Y on cation sites, n Ce on cation sites and n anion vacancies, in a cell of 32 formula units, stress-free: the number n changes"], "method": "Plane-wave PAW DFT in our DFT code, with static nuclei, in a neutral periodic cell of 32 formula units, Hf29Y2CeO63. Structures were searched with the learned potential PET-MAD, which also proposed the steps, and relaxed on r²SCAN+rVV10's forces at the k-point (¼, ¼, ¼). Values in r²SCAN, PBEsol and LDA are each relaxed again in that functional, on its own lattice, and HSE06's are single points on the r²SCAN+rVV10 structures. Energies, gaps and charges are taken on four k-points that include Γ, after a search for lower electronic states, which also tries spin in the main method, and in the others if the gap is narrow. A gap is between the last filled and the first empty level there, a defect's included. The smooth cutoff is centred at 570 eV, or 510 eV in HSE06. The cell's edges are free and its angles held. The polar phase's long axis is a, its polar and spacer layers alternate along b, and its polar axis is c. Space groups are those of the pure oxides. The starting state was tested for a plateau by relaxing its atoms further, towards 0.001 eV/Å, and then its cell if they moved, and any fall of over 0.5 meV per formula unit was kept. The reversed states and any minimum on a route weren't tested so. The cations are in one fixed quasi-random arrangement. Coordinations are Hoppe's effective ones, with their weighted bond lengths. The dopants' and vacancies' sites aren't searched again in the reversed state, so it can differ in energy. Uniform reversal is a climbing elastic band on which the rows of anions along c are held in step, as is the ions' net shift along a and b. The atoms are otherwise free. A barrier is its top over the starting state. That top wasn't tested for a second unstable direction, so a lower way may lie beside it. The polarisation is half the charge that a reversal moves along c, by Berry phases. Those phases, and the images' and the reversed state's energies, are at (¼, ¼, ¼). The steepest slope is the field along c at which the band's own path would run downhill throughout. Nothing is relaxed in a field, so it only estimates the intrinsic coercive field. Real films switch by nuclei and moving walls, at lower fields. The free path holds no atoms, and its barrier depends on the cell's size. It was searched with PET-MAD, on which its way between the saddles rests. The other methods have only the saddle that is highest in the main one.", "known_errors": ["The checks against measurements give mean differences, for r²SCAN+rVV10 unless another method is named. Our marks were set beforehand. A value's is in brackets, and changes between compositions or stresses have to be within 50% of their size, with 80% going the right way.", "The polarisation by the tetragonal route, against spontaneous ones inferred from Y-doped HfO2 films: 12% off on 3 values (mark 20%). This met our marks.", "That polarisation, against √3 times the remanent one of (111) HfO2 films with Ce, Y or Zr: 2.1 times as large on 5 values (mark 20%); the changes are 46% off; 2 of 2 go the right way. This missed our marks. A remanent value counts only the part of a film that is polar and switches.", "The steepest slope of a uniform reversal's energy against its polarisation, on the route where it's least, against the coercive fields along c of (111) HfO2 films with Ce, Y or Zr: 7.7 times as large on 5 values (mark 50%). This missed our marks. Films switch by nuclei and moving walls.", "Barriers have no measured values. Other dopants weren't checked, nor the effects of vacancies or strain.", "VASP's r²SCAN+rVV10 differs by 4% on 22 barriers (of 74 meV per formula unit on average).", "In undoped crystals, on 24 barriers (of 106 meV per formula unit on average), the differences from the RPA are 5% for r²SCAN+rVV10, 7% for r²SCAN, 5% for PBEsol, 9% for LDA and 12% for HSE06.", "The free path is searched twice, the second time harder, and the lower sound one is kept. ", "Our DFT code warns that the Berry phases' mesh is coarse, but 2×2×4 k-points changed 15 polarisations by 0.3% at most.", "Another quasi-random arrangement of the dopants changed 48 uniform barriers by 11% on average, and 37 meV per formula unit at most."], "doubts": ["Some of these results are doubtful; see the notes after them."], "starting_state": {"r²SCAN+rVV10": {"a_b_c_A": [5.251, 5.046, 5.084], "volume_per_cation_site_A3": 33.68, "by_element": {"Y": {"coordination": 6.8, "bond_A": 2.275, "bader_charge_e": 2.25}, "Hf": {"coordination": 6.7, "bond_A": 2.129, "bader_charge_e": 2.73}, "Ce": {"coordination": 6.4, "bond_A": 2.268, "bader_charge_e": 2.37}, "O": {"coordination": 3.4, "bond_A": 2.138, "bader_charge_e": -1.36}}, "mean_anion_shifts_from_fluorite_A": {"tetragonal_along_a": 0.335, "polar_along_c": 0.265, "antipolar_along_c": 0.265}}, "gap_eV": {"r²SCAN+rVV10": 2.01, "HSE06": 3.54}}, "uniform_reversal": {"by the tetragonal structure": {"motion": "The threefold oxygens go back through their fluorite sites, and the same layers end polar.", "barrier_meV_per_formula_unit": {"r²SCAN+rVV10": 66.3, "r²SCAN": 66.6, "PBEsol": 60.2, "LDA": 57.1, "HSE06": 59.6}, "polarisation_uC_per_cm2": {"r²SCAN+rVV10": 47.5, "r²SCAN": 45.7, "PBEsol": 47.7, "LDA": 49.7}, "steepest_slope_as_a_field_there_and_back_MV_per_cm": {"r²SCAN+rVV10": [14.2, 11.2], "r²SCAN": [14.1, 10.9], "PBEsol": [13.5, 10.5], "LDA": [13.0, 9.9]}, "reversed_state's_energy_meV_per_formula_unit": {"r²SCAN+rVV10": 28.6, "r²SCAN": 27.6, "PBEsol": 25.5, "LDA": 27.1}, "r²SCAN+rVV10": {"band": "It began as a straight one by the undistorted tetragonal structure, since a band by way of the relaxed tetragonal minimum was higher.", "anions'_mean_travel_against_the_cations_A": 0.521, "effective_charge_of_an_anion_over_that_travel_e": -1.95, "images": {"charge_switched_uC_per_cm2": [0.0, 6.1, 12.4, 19.2, 27.0, 37.1, 47.4, 58.3, 67.2, 76.1, 83.2, 89.2, 94.9], "energy_meV_per_formula_unit": [0.0, 6.7, 23.5, 42.7, 55.7, 58.7, 59.3, 63.5, 66.1, 61.4, 48.2, 34.5, 28.6], "largest_force_left_eV_per_A": 0.05}}, "top": {"r²SCAN+rVV10": {"a_b_c_A": [5.202, 5.087, 5.083], "volume_per_cation_site_A3": 33.63, "by_element": {"Y": {"coordination": 7.2, "bond_A": 2.294, "bader_charge_e": 2.26}, "Hf": {"coordination": 6.5, "bond_A": 2.132, "bader_charge_e": 2.73}, "Ce": {"coordination": 6.4, "bond_A": 2.238, "bader_charge_e": 2.38}, "O": {"coordination": 3.3, "bond_A": 2.142, "bader_charge_e": -1.37}}, "mean_anion_shifts_from_fluorite_A": {"tetragonal_along_a": 0.265, "polar_along_c": -0.097, "antipolar_along_c": -0.075}}, "gap_eV": {"r²SCAN+rVV10": 2.47, "HSE06": 4.02}}}, "with the layers changing roles": {"motion": "The spacer layers turn polar as the polar ones turn into spacers. Halfway is the Pbcn structure, or the tetragonal one where the antipolar shift vanishes.", "barrier_meV_per_formula_unit": {"r²SCAN+rVV10": 92.0, "r²SCAN": 66.4, "PBEsol": 88.9, "HSE06": 54.5}, "HSE06_along_the_band": {"about": "The r²SCAN+rVV10 top is image 8, where the start is 0. HSE06 was run on each inner image whose r²SCAN+rVV10 energy over the start is positive and exceeds 80% of HSE06's at that top, and its highest counts as its top. Its own path wasn't relaxed.", "energy_by_image_meV_per_formula_unit": {"2": 30.6, "3": 46.9, "4": 42.1, "5": 36.7, "6": 36.7, "7": 42.7, "8": 51.2, "9": 54.5, "10": 43.1}}, "another_way": "In r²SCAN+rVV10 this band keeps an antipolar shift halfway, as the Pbcn structure does. A second band to the same state, begun by the tetragonal structure, has a barrier of 63.0 meV per formula unit. So this route's other values aren't for the lowest way to that state. It's also under the other routes' barriers to reversal.", "polarisation_uC_per_cm2": {"r²SCAN+rVV10": 46.6, "r²SCAN": 44.8, "PBEsol": 46.9, "LDA": 49.0}, "steepest_slope_as_a_field_there_and_back_MV_per_cm": {"r²SCAN+rVV10": [16.8, 13.2], "r²SCAN": [13.0, 10.3], "PBEsol": [16.1, 12.3]}, "reversed_state's_energy_meV_per_formula_unit": {"r²SCAN+rVV10": 21.2, "r²SCAN": 19.9, "PBEsol": 20.6, "LDA": 22.8}, "no_field": "In LDA the band takes another way, or is too irregular for one.", "antipolar_shift_near_halfway_A": {"r²SCAN+rVV10": 0.32, "r²SCAN": 0.35, "PBEsol": 0.32, "LDA": 0.02}, "r²SCAN+rVV10": {"anions'_mean_travel_against_the_cations_A": 0.514, "effective_charge_of_an_anion_over_that_travel_e": -1.94, "images": {"charge_switched_uC_per_cm2": [0.0, 9.6, 19.9, 30.0, 40.3, 43.3, 45.9, 48.4, 52.8, 62.4, 72.9, 83.9, 93.2], "energy_meV_per_formula_unit": [0.0, 14.6, 49.3, 78.3, 88.5, 88.3, 88.6, 90.3, 92.0, 85.6, 63.1, 33.5, 21.2], "largest_force_left_eV_per_A": 0.07}}, "top": {"r²SCAN+rVV10": {"a_b_c_A": [5.507, 5.033, 5.146], "volume_per_cation_site_A3": 35.67, "by_element": {"Y": {"coordination": 6.1, "bond_A": 2.258, "bader_charge_e": 2.26}, "Hf": {"coordination": 5.7, "bond_A": 2.084, "bader_charge_e": 2.73}, "Ce": {"coordination": 5.5, "bond_A": 2.234, "bader_charge_e": 2.38}, "O": {"coordination": 2.9, "bond_A": 2.095, "bader_charge_e": -1.37}}, "mean_anion_shifts_from_fluorite_A": {"tetragonal_along_a": 0.456, "polar_along_c": -0.031, "antipolar_along_c": 0.298}}, "gap_eV": {"r²SCAN+rVV10": 2.17, "HSE06": 3.73}}}, "across the cation planes": {"motion": "The threefold oxygens go on through a plane of cations, by the Pbcm structure. That moves charge the opposite way to the other two routes.", "barrier_meV_per_formula_unit": {"r²SCAN+rVV10": 161.0, "r²SCAN": 171.0, "PBEsol": 162.0, "LDA": 161.5, "HSE06": 187.4}, "polarisation_uC_per_cm2": {"r²SCAN+rVV10": 68.6, "r²SCAN": 69.7, "PBEsol": 68.6, "LDA": 68.5}, "steepest_slope_as_a_field_there_and_back_MV_per_cm": {"r²SCAN+rVV10": [16.7, 19.6], "r²SCAN": [17.9, 20.2], "PBEsol": [17.3, 19.2], "LDA": [17.6, 19.7]}, "reversed_state's_energy_meV_per_formula_unit": {"r²SCAN+rVV10": 15.1, "r²SCAN": 14.9, "PBEsol": 13.7, "LDA": 14.5}, "r²SCAN+rVV10": {"anions'_mean_travel_against_the_cations_A": 0.716, "effective_charge_of_an_anion_over_that_travel_e": -2.05, "images": {"charge_switched_uC_per_cm2": [0.0, 7.0, 16.9, 31.1, 49.2, 69.5, 89.6, 107.1, 121.3, 129.7, 137.3], "energy_meV_per_formula_unit": [0.0, 9.5, 42.1, 90.1, 140.2, 160.9, 141.2, 98.6, 63.6, 33.3, 15.1], "largest_force_left_eV_per_A": 0.07}}, "top": {"r²SCAN+rVV10": {"a_b_c_A": [5.283, 4.998, 5.012], "volume_per_cation_site_A3": 33.09, "by_element": {"Y": {"coordination": 6.8, "bond_A": 2.293, "bader_charge_e": 2.24}, "Hf": {"coordination": 6.1, "bond_A": 2.111, "bader_charge_e": 2.71}, "Ce": {"coordination": 5.8, "bond_A": 2.267, "bader_charge_e": 2.38}, "O": {"coordination": 3.1, "bond_A": 2.109, "bader_charge_e": -1.36}}, "mean_anion_shifts_from_fluorite_A": {"tetragonal_along_a": 0.339, "polar_along_c": 0.62, "antipolar_along_c": 0.617}}, "gap_eV": {"r²SCAN+rVV10": 1.94, "HSE06": 3.39}}}}, "easiest_uniform_route": {"r²SCAN+rVV10": "with the layers changing roles", "note": "r²SCAN+rVV10 counts the second band with the layers changing roles. The other methods have only the first bands."}, "lowest_free_path_found": {"search": "PET-MAD relaxed 14 paths, towards 3 reversed states. The one that was kept, by its r²SCAN+rVV10 top, began as the route with the layers changing roles, taken as a moving front. It has 2 high summits in PET-MAD, of which r²SCAN+rVV10 refined 2. No path began from the second, lower band with the layers changing roles, which might have led to a lower one.", "barrier_meV_per_formula_unit": {"r²SCAN+rVV10": 50.5, "HSE06": 46.2}, "r²SCAN+rVV10": {"barrier_eV_per_cell": 1.62, "barrier_over_the_lowest_uniform_one": 0.8, "rows_of_oxygen_at_the_top": {"under a fifth of the way": 2, "on their way": 8, "over four fifths of the way": 6}}, "top": {"r²SCAN+rVV10": {"a_b_c_A": [5.21, 5.087, 5.088], "volume_per_cation_site_A3": 33.71, "by_element": {"Y": {"coordination": 7.5, "bond_A": 2.307, "bader_charge_e": 2.26}, "Hf": {"coordination": 6.4, "bond_A": 2.127, "bader_charge_e": 2.73}, "Ce": {"coordination": 6.1, "bond_A": 2.263, "bader_charge_e": 2.37}, "O": {"coordination": 3.3, "bond_A": 2.138, "bader_charge_e": -1.37}}, "mean_anion_shifts_from_fluorite_A": {"tetragonal_along_a": 0.279, "polar_along_c": -0.092, "antipolar_along_c": 0.113}}, "gap_eV": {"r²SCAN+rVV10": 2.19, "HSE06": 3.64}}}, "changes": {"from": "HfO2, stress-free", "the barrier to uniform reversal by the tetragonal structure, in meV per formula unit": {"r²SCAN+rVV10": -19.3, "r²SCAN": -18.0, "PBEsol": -19.6, "LDA": -21.8, "HSE06": -20.6, "methods_agree_on_the_sign": "yes"}, "the barrier to uniform reversal with the layers changing roles, in meV per formula unit": {"r²SCAN+rVV10": -0.8, "r²SCAN": 0.9, "PBEsol": -1.4, "HSE06": 2.5, "methods_agree_on_the_sign": "too close to tell among these, but there is no value in LDA"}, "the barrier to uniform reversal across the cation planes, in meV per formula unit": {"r²SCAN+rVV10": -6.7, "r²SCAN": -11.0, "PBEsol": -8.5, "LDA": -4.7, "HSE06": -12.7, "methods_agree_on_the_sign": "yes"}, "the barrier on the lowest free path found, in meV per formula unit": {"methods_agree_on_the_sign": "yes among these, but there is no value in r²SCAN, PBEsol and LDA", "note": "The two paths lead to different reversed states, by different routes, which the methods can rank differently."}, "the polarisation that reverses by the tetragonal structure, in μC/cm²": {"r²SCAN+rVV10": -6.4, "r²SCAN": -6.5, "PBEsol": -6.7, "LDA": -7.2, "methods_agree_on_the_sign": "yes"}, "the polarisation that reverses across the cation planes, in μC/cm²": {"r²SCAN+rVV10": 0.4, "r²SCAN": 0.4, "PBEsol": 0.9, "LDA": 1.1, "methods_agree_on_the_sign": "yes"}}, "r²SCAN+rVV10_structure_at_the_top_by_the_tetragonal_structure": {"cell_A": [[10.403, 0.0, 0.0], [0.0, 10.175, 0.0], [0.0, 0.0, 10.167]], "fractional_positions": {"Y": "0.9911 0.0016 0.0239; 0.4981 0.4990 0.5160", "Hf": "0.9929 0.0050 0.5283; 0.0092 0.2468 0.2768; 0.9991 0.2526 0.7778; 0.9930 0.5046 0.0257; 0.9957 0.5010 0.5259; 0.0092 0.7553 0.2727; 0.0021 0.7433 0.7772; 0.2579 0.0045 0.2763; 0.2535 0.9964 0.7712; 0.2368 0.2335 0.0088; 0.2393 0.2397 0.5323; 0.2524 0.5018 0.7759; 0.2489 0.7570 0.0200; 0.2393 0.7431 0.5299; 0.4971 0.0012 0.0185; 0.4945 0.0062 0.5252; 0.5156 0.2387 0.2726; 0.4981 0.2533 0.7762; 0.5137 0.5128 0.0112; 0.5110 0.7501 0.2748; 0.4974 0.7490 0.7651; 0.7638 0.0090 0.2794; 0.7547 0.0051 0.7731; 0.7406 0.2525 0.0263; 0.7417 0.2465 0.5302; 0.7625 0.5110 0.2775; 0.7562 0.5053 0.7708; 0.7441 0.7582 0.0188; 0.7426 0.7470 0.5237", "Ce": "0.2503 0.5079 0.2738", "O": "0.1464 0.1242 0.1513; 0.1069 0.1182 0.3987; 0.1424 0.1089 0.6461; 0.1101 0.1282 0.8924; 0.1089 0.3698 0.1368; 0.1547 0.3637 0.3995; 0.0904 0.3601 0.6376; 0.1504 0.3696 0.8864; 0.1446 0.6262 0.1386; 0.1041 0.6265 0.4034; 0.1410 0.6108 0.6496; 0.1037 0.6197 0.8968; 0.1046 0.8631 0.1369; 0.1704 0.8652 0.3834; 0.0861 0.8570 0.6295; 0.1505 0.8650 0.8790; 0.3931 0.1542 0.1381; 0.3578 0.1390 0.3997; 0.3938 0.1302 0.6506; 0.3525 0.1170 0.8950; 0.4108 0.3897 0.3399; 0.3424 0.3776 0.6385; 0.3957 0.3724 0.9083; 0.4026 0.6262 0.1396; 0.3614 0.6520 0.3956; 0.3845 0.6346 0.6495; 0.3561 0.6224 0.8965; 0.3442 0.8979 0.1273; 0.4229 0.9034 0.3689; 0.3411 0.8868 0.6286; 0.3983 0.8744 0.8853; 0.6444 0.1124 0.1468; 0.6126 0.1173 0.4010; 0.6419 0.1133 0.6469; 0.5991 0.1376 0.9008; 0.5799 0.3594 0.1257; 0.6639 0.3639 0.3814; 0.6004 0.3568 0.6424; 0.6501 0.3869 0.8904; 0.6545 0.6142 0.1383; 0.6165 0.6248 0.3896; 0.6453 0.6211 0.6495; 0.6068 0.6391 0.8932; 0.5873 0.8561 0.1237; 0.6678 0.8644 0.3767; 0.5874 0.8610 0.6270; 0.6448 0.8879 0.8886; 0.8883 0.1469 0.1514; 0.8600 0.1401 0.4007; 0.8943 0.1373 0.6471; 0.8476 0.1360 0.8928; 0.8398 0.3951 0.1288; 0.9152 0.3962 0.3751; 0.8450 0.3896 0.6313; 0.9026 0.3845 0.8859; 0.9021 0.6362 0.1475; 0.8599 0.6403 0.3971; 0.8939 0.6353 0.6447; 0.8542 0.6269 0.8980; 0.8387 0.8851 0.1381; 0.9204 0.8996 0.3745; 0.8354 0.8964 0.6212; 0.8903 0.8740 0.8756"}}, "notes_on_the_results": {"doubts": ["In LDA the band with the layers changing roles settled on another way than in r²SCAN+rVV10, so its top (56.1 meV per formula unit) isn't counted as this route's barrier.", "r²SCAN+rVV10 found no saddle near the free path's top, which was only relaxed across PET-MAD's path, and wasn't relaxed in other functionals.", "The free path's top lies at 1.49 eV a cell in PET-MAD and 1.61 in r²SCAN+rVV10, where an atom has moved 0.66 Å from the path. So the search is a poor guide here, and it wasn't tested that this saddle still joins the two states."]}, "run_times": ["tighter r²SCAN+rVV10 relaxations of the phases in our DFT code, 15 runs (95 atoms): 68 to 270 s each on 8 vCPUs (AMD EPYC, Intel Xeon).", "one route's r²SCAN+rVV10 relaxations and elastic bands in our DFT code, with starts and steps from PET-MAD, 5 runs (95 atoms): 868 to 2,300 s each on 8 vCPUs (AMD EPYC, Intel Xeon).", "a search for paths with PET-MAD, and its r²SCAN+rVV10 saddles in our DFT code, 2 runs (95 atoms): 1,133 to 2,406 s each on 16 vCPUs (AMD EPYC).", "r²SCAN+rVV10 single points in our DFT code, with a search for lower electronic states and Bader charges (95 atoms): 4,815 s on 8 vCPUs (Intel Xeon).", "the phases, bands and saddle relaxed again in r²SCAN, in our DFT code, with steps from PET-MAD (95 atoms): 2,529 s on 8 vCPUs (Intel Xeon).", "tighter r²SCAN relaxations of the phases in our DFT code (95 atoms): 601 s on 8 vCPUs (Intel Xeon).", "r²SCAN single points in our DFT code, with a search for lower electronic states (95 atoms): 1,567 s on 8 vCPUs (Intel Xeon).", "the phases, bands and saddle relaxed again in PBEsol, in our DFT code, with steps from PET-MAD (95 atoms): 1,595 s on 8 vCPUs (AMD EPYC).", "tighter PBEsol relaxations of the phases in our DFT code (95 atoms): 429 s on 8 vCPUs (Intel Xeon).", "PBEsol single points in our DFT code, with a search for lower electronic states (95 atoms): 705 s on 8 vCPUs (Intel Xeon).", "the phases, bands and saddle relaxed again in LDA, in our DFT code, with steps from PET-MAD (95 atoms): 2,294 s on 8 vCPUs (AMD EPYC).", "tighter LDA relaxations of the phases in our DFT code (95 atoms): 212 s on 8 vCPUs (AMD EPYC).", "LDA single points in our DFT code, with a search for lower electronic states (95 atoms): 1,329 s on 8 vCPUs (Intel Xeon).", "HSE06 single points in our DFT code, with a search for lower electronic states (95 atoms): 8,400 s on 16 vCPUs (Intel Xeon).", "r²SCAN+rVV10 single points in our DFT code, with a search for lower electronic states and Berry phases (95 atoms): 3,572 s on 8 vCPUs (Intel Xeon).", "r²SCAN single points in our DFT code, with a search for lower electronic states and Berry phases (95 atoms): 3,922 s on 8 vCPUs (Intel Xeon).", "PBEsol single points in our DFT code, with a search for lower electronic states and Berry phases (95 atoms): 4,089 s on 8 vCPUs (Intel Xeon).", "LDA single points in our DFT code, with a search for lower electronic states and Berry phases (95 atoms): 1,805 s on 8 vCPUs (AMD EPYC).", "r²SCAN+rVV10 single points in our DFT code, with a search for lower electronic states, 3 runs (95 atoms): 317 to 602 s each on 8 vCPUs (AMD EPYC, Intel Xeon).", "HSE06 single points in our DFT code, with a search for lower electronic states (95 atoms): 155 s on one H100."]}